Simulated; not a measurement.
{"material": "A free film of monoclinic (P2₁/c) HfO2 with (111) faces, 6 layers of cations thick, at its crystal's own lattice, bare, doped with 1 × (2 Y for Hf and 1 O vacancy) in the cell", "series": ["A free film of HfO2, 6 layers of cations thick, with 4 in each, at its crystal's own lattice, doped with 1 × (2 Y for Hf and 1 O vacancy) in the cell. What changes is the phase and its face.", "A free film of monoclinic (P2₁/c) HfO2 with (111) faces, 6 layers of cations thick, at its crystal's own lattice, bare, doped with 1 × (a dopant's neutral group) in the cell. What changes is the dopant.", "A free film of a compound in the phase monoclinic (P2₁/c) with (111) faces, 6 layers of cations thick, at its crystal's own lattice, bare, doped with 1 × (2 Y for the host's cation and 1 O vacancy) in the cell. What changes is the compound."], "method": "Plane-wave PAW DFT in VASP 6.6.1, with static nuclei and a 600 eV cutoff, on a neutral periodic film of Hf22Y2O47 with 14 Å of vacuum and a dipole correction. It was cut from the crystal's r²SCAN+rVV10 structure (indexed on a cell of 5.087, 5.183 and 5.249 Å at 90.0°, 99.3° and 90.0°), with a face of 7.262 × 7.377 Å at 114.9°. Energies are on a 1×2 k-mesh that is shifted off Γ. Levels are on a 2×2 one with Γ, which can miss a band's edge, and so are HSE06's energies, as differences from r²SCAN+rVV10's. One-shot HSE06 is HSE06's energy and levels on r²SCAN+rVV10's orbitals, without self-consistency. There is no vibrational energy, substrate or electrode. The cell has 24 cation sites, 4 in each layer, so the dopants aren't dilute. At each depth the learned potential PET-MAD, with an electrostatic term of ours, searched their sites and surroundings, from the undoped film's r²SCAN+rVV10 structure. The dopants stay in the named layers of cations, or for an anion beside them, and anything that only balances their charge may lie about a layer further. The middle is only 2 layers under a face's, so it isn't the bulk. It is both central layers, which dopants may share, so the sign of the vacuum's step there can depend on which the search took. r²SCAN+rVV10 relaxed the lowest few, with every atom free and steps from PET-MAD, and the other functionals' values are single points on the lowest that keeps the phase, or failing that the lowest. For the solution energy the undoped film takes up 2 cations of bixbyite Y2O3 and gives off 2 cations of monoclinic HfO2. By our own mark, a doped film keeps its phase if the bonds of the half of its cations that lie furthest from the dopants are, as vectors, within 0.16 Å of the undoped film's on average.", "known_errors": ["r²SCAN+rVV10's segregation energies, against 4 estimated from annealed surfaces (Y in ZrO2 and Al2O3, Ca in MgO and Mg in Al2O3): 143% off on average (our mark is 50%), and 3 are too large in size; 4 of 4 have the right sign. This missed our marks. Their trends across dopants, and the solution energies, are unchecked.", "The crystals' ionisation energies in HSE06, one-shot or self-consistent, against 9 from photoemission on oxides and GaN: 7% off on average (our mark is 10%), and 3 are too large in size; the changes between them are 71% off (mark 50%), and 24 of 27 go the right way. This missed our marks.", "A search with twice the effort, from another seed, found a lower form, by over 0.05 eV a cell, in 3 of 35 of the dopants' depths that keep their phase. The largest gain was 1.05 eV a cell, or 70% of their mean solution energy.", "In PBEsol, Quantum ESPRESSO's energies for each area differ from VASP's by 1.1% on average, in 82 of our bare films.", "On average over the 348 of our bare HfO2 films that had both, one-shot HSE06 differs from self-consistent HSE06 by 0.3% in the energy for each area, +0.05 eV (+0.6%) in the ionisation energy and +0.13 eV (+2.5%) in the gap.", "Another code, our DFT code, with its own PAW files, puts the polar, antipolar and tetragonal crystals' r²SCAN+rVV10 energies over the monoclinic's within 2.1 meV per cation of VASP's, and within 3.5%.", "A dopant's own empty level may be further off. One-shot gaps are wider than self-consistent ones by 10% in TiO2, 32% in CeO2, and within 5% of them in our other compounds that had both.", "A doped film often has several nearly tied forms, and which is lowest can change the vacuum's step by 1 eV, or as much as its whole size."], "thickness_at_the_crystal's_density_nm": 1.69, "segregation_energy_eV_per_Y": {"about": "The film's energy with the dopants there, over that with them in its middle.", "in the top layer": {"r²SCAN+rVV10": -1.099, "r²SCAN": -1.045, "PBEsol": -0.939, "LDA": -0.969, "one-shot HSE06": -0.98, "methods_agree_on_the_sign": "yes"}, "in the second layer": {"r²SCAN+rVV10": -0.587, "r²SCAN": -0.586, "PBEsol": -0.553, "LDA": -0.566, "one-shot HSE06": -0.602, "methods_agree_on_the_sign": "yes"}}, "about_the_edges": "Against the vacuum beside each face. The film's own edges are its last filled and first empty levels, wherever in the film they lie.", "the_undoped_film's_own_edges_eV": {"r²SCAN+rVV10": {"top": {"ionisation_energy": 7.18, "electron_affinity": 2.7}, "bottom": {"ionisation_energy": 7.18, "electron_affinity": 2.7}, "gap": 4.48}, "one-shot HSE06": {"top": {"ionisation_energy": 7.93, "electron_affinity": 2.24}, "bottom": {"ionisation_energy": 7.93, "electron_affinity": 2.24}, "gap": 5.69}}, "about_the_sites": "Coordinations are Hoppe's effective ones, with their weighted bond lengths, and charges are Bader's. A vacancy's place is the undoped film's O site that is left over when the others are paired with the doped film's anions. Those often move so that two or more sites share the vacancy, and another of them, a few Å away, could then as well have been given.", "with_the_dopants": {"in the top layer": {"search": "PET-MAD relaxed 798 starts, of which 0 left the phase, and r²SCAN+rVV10 relaxed 1. Of PET-MAD's starts, 2 came from the forms that like dopants or hosts take.", "r²SCAN+rVV10_change_in_the_bonds_far_from_them_A": 0.01, "that_change_in_each_layer_from_the_top_A": [0.42, 0.17, 0.03, 0.01, 0.01, 0.01], "solution_energy_eV_per_Y": {"r²SCAN+rVV10": -0.326, "r²SCAN": -0.298, "PBEsol": -0.239, "LDA": -0.257, "one-shot HSE06": -0.276, "methods_agree_on_the_sign": "yes"}, "change_from_the_undoped_film_in_the_top's_vacuum_over_the_bottom's_eV": {"r²SCAN+rVV10": -0.31, "r²SCAN": -0.31, "PBEsol": -0.31, "LDA": -0.32}, "the_film's_own_edges_eV": {"r²SCAN+rVV10": {"top": {"ionisation_energy": 6.67, "electron_affinity": 2.35}, "bottom": {"ionisation_energy": 6.98, "electron_affinity": 2.66}, "gap": 4.32}, "one-shot HSE06": {"top": {"ionisation_energy": 7.42, "electron_affinity": 1.88}, "bottom": {"ionisation_energy": 7.73, "electron_affinity": 2.19}, "gap": 5.54}}, "r²SCAN+rVV10_sites": [{"what": "Y", "depth_under_the_top_layer_A": -0.05, "coordination": 5.9, "bond_A": 2.311, "bader_charge_e": 2.26}, {"what": "Y", "depth_under_the_top_layer_A": -0.13, "distances_to_those_before_A": [3.63], "coordination": 4.9, "bond_A": 2.259, "bader_charge_e": 2.25}, {"what": "O vacancy", "depth_under_the_top_layer_A": -1.01, "distances_to_those_before_A": [3.53, 1.94]}]}, "in the second layer": {"search": "PET-MAD relaxed 799 starts, of which 1 left the phase, and r²SCAN+rVV10 relaxed 3. Of PET-MAD's starts, 3 came from the forms that like dopants or hosts take. The others ended +0.12 and +0.14 eV from this one.", "r²SCAN+rVV10_change_in_the_bonds_far_from_them_A": 0.03, "that_change_in_each_layer_from_the_top_A": [0.44, 0.35, 0.12, 0.05, 0.02, 0.01], "solution_energy_eV_per_Y": {"r²SCAN+rVV10": 0.186, "r²SCAN": 0.161, "PBEsol": 0.147, "LDA": 0.145, "one-shot HSE06": 0.103, "methods_agree_on_the_sign": "yes"}, "change_from_the_undoped_film_in_the_top's_vacuum_over_the_bottom's_eV": {"r²SCAN+rVV10": -0.83, "r²SCAN": -0.83, "PBEsol": -0.76, "LDA": -0.75}, "the_film's_own_edges_eV": {"r²SCAN+rVV10": {"top": {"ionisation_energy": 6.34, "electron_affinity": 2.56}, "bottom": {"ionisation_energy": 7.18, "electron_affinity": 3.39}, "gap": 3.79}, "one-shot HSE06": {"top": {"ionisation_energy": 7.09, "electron_affinity": 2.18}, "bottom": {"ionisation_energy": 7.93, "electron_affinity": 3.01}, "gap": 4.92}}, "r²SCAN+rVV10_sites": [{"what": "Y", "depth_under_the_top_layer_A": 2.81, "coordination": 6.4, "bond_A": 2.269, "bader_charge_e": 2.24}, {"what": "Y", "depth_under_the_top_layer_A": 2.73, "distances_to_those_before_A": [3.51], "coordination": 6.6, "bond_A": 2.301, "bader_charge_e": 2.26}, {"what": "O vacancy", "depth_under_the_top_layer_A": 1.33, "distances_to_those_before_A": [3.7, 3.51]}]}, "in the middle": {"search": "PET-MAD relaxed 801 starts, of which 9 left the phase, and r²SCAN+rVV10 relaxed 3. Of PET-MAD's starts, 5 came from the forms that like dopants or hosts take. The others ended +0.23 and +0.29 eV from this one.", "r²SCAN+rVV10_change_in_the_bonds_far_from_them_A": 0.05, "that_change_in_each_layer_from_the_top_A": [0.02, 0.06, 0.25, 0.33, 0.14, 0.07], "solution_energy_eV_per_Y": {"r²SCAN+rVV10": 0.773, "r²SCAN": 0.747, "PBEsol": 0.7, "LDA": 0.712, "one-shot HSE06": 0.704, "methods_agree_on_the_sign": "yes"}, "change_from_the_undoped_film_in_the_top's_vacuum_over_the_bottom's_eV": {"r²SCAN+rVV10": 0.24, "r²SCAN": 0.24, "PBEsol": 0.22, "LDA": 0.23}, "the_film's_own_edges_eV": {"r²SCAN+rVV10": {"top": {"ionisation_energy": 7.17, "electron_affinity": 3.17}, "bottom": {"ionisation_energy": 6.93, "electron_affinity": 2.93}, "gap": 4.01}, "one-shot HSE06": {"top": {"ionisation_energy": 7.92, "electron_affinity": 2.73}, "bottom": {"ionisation_energy": 7.68, "electron_affinity": 2.49}, "gap": 5.19}}, "r²SCAN+rVV10_sites": [{"what": "Y", "depth_under_the_top_layer_A": 8.48, "coordination": 5.8, "bond_A": 2.233, "bader_charge_e": 2.22}, {"what": "Y", "depth_under_the_top_layer_A": 5.8, "distances_to_those_before_A": [3.54], "coordination": 6.6, "bond_A": 2.284, "bader_charge_e": 2.24}, {"what": "O vacancy", "depth_under_the_top_layer_A": 7.81, "distances_to_those_before_A": [1.97, 4.22]}]}}, "r²SCAN+rVV10_structure_with_the_dopants_in_the_top_layer": {"cell_A": [[7.262, 0.0, 0.0], [-3.105, 6.691, 0.0], [0.0, 0.0, 30.2]], "fractional_positions": {"O": "0.1974 0.3273 0.7686; 0.6418 0.6810 0.7672; 0.5908 0.2080 0.7595; 0.1376 0.7623 0.7466; 0.8248 0.0282 0.7174; 0.7651 0.5152 0.7019; 0.4071 0.6038 0.6970; 0.3230 0.2308 0.6823; 0.9913 0.3537 0.6689; 0.5226 0.9947 0.6665; 0.9552 0.8503 0.6599; 0.1827 0.6827 0.6241; 0.5786 0.5169 0.6180; 0.1260 0.1683 0.6090; 0.7718 0.2689 0.6023; 0.6958 0.9057 0.5880; 0.3555 0.0152 0.5769; 0.9044 0.6639 0.5712; 0.3025 0.5049 0.5647; 0.5430 0.3376 0.5300; 0.9407 0.1776 0.5239; 0.4903 0.8279 0.5170; 0.1474 0.9344 0.5078; 0.0557 0.5633 0.4937; 0.7178 0.6724 0.4853; 0.2663 0.3258 0.4772; 0.6647 0.1623 0.4712; 0.9066 0.9965 0.4372; 0.3041 0.8348 0.4317; 0.8520 0.4851 0.4226; 0.5104 0.5934 0.4146; 0.4237 0.2275 0.4002; 0.0822 0.3321 0.3913; 0.6284 0.9774 0.3850; 0.0288 0.8205 0.3783; 0.2652 0.6575 0.3436; 0.6676 0.5057 0.3373; 0.2164 0.1446 0.3300; 0.8612 0.2447 0.3233; 0.8058 0.8865 0.3065; 0.4492 0.9914 0.3017; 0.9852 0.6149 0.2862; 0.3830 0.4804 0.2845; 0.6118 0.3087 0.2487; 0.0363 0.1825 0.2425; 0.5885 0.8047 0.2402; 0.2348 0.9080 0.2314", "Y": "0.9336 0.3465 0.7416; 0.4790 0.8795 0.7388", "Hf": "0.4565 0.3931 0.7398; 0.8916 0.7902 0.7289; 0.8153 0.0620 0.6455; 0.2649 0.9946 0.6413; 0.2939 0.4610 0.6411; 0.8581 0.5324 0.6357; 0.6244 0.6474 0.5536; 0.1886 0.7187 0.5494; 0.6564 0.1195 0.5448; 0.2191 0.1960 0.5419; 0.9869 0.3064 0.4588; 0.5530 0.3813 0.4568; 0.0170 0.7776 0.4517; 0.5830 0.8507 0.4493; 0.3519 0.9670 0.3676; 0.9138 0.0364 0.3636; 0.3770 0.4384 0.3582; 0.9462 0.5110 0.3542; 0.7015 0.6115 0.2735; 0.2966 0.7255 0.2709; 0.7586 0.0990 0.2650; 0.2952 0.1610 0.2628"}}, "run_times": ["a crystal's r²SCAN+rVV10 relaxation in VASP, with steps from PET-MAD (12 atoms): 473 s on 16 vCPUs (AMD EPYC).", "a search of the faces with the learned potential PET-MAD, 2 runs (72 atoms): 221 to 235 s each on 16 vCPUs (Intel Xeon).", "a film's r²SCAN+rVV10 relaxation in VASP, with steps from PET-MAD, 10 runs (71 to 72 atoms): 964 to 2,399 s each on 16 vCPUs (AMD EPYC, Intel Xeon).", "a search of the dopants' sites with the learned potential PET-MAD, 12 runs (71 atoms): 240 to 559 s each on 32 vCPUs (AMD EPYC, Intel Xeon).", "a search of the dopants' sites with the learned potential PET-MAD, 3 runs (71 atoms): 61 to 73 s each on 8 vCPUs (AMD EPYC, Intel Xeon).", "a film's single points in VASP, in r²SCAN+rVV10, r²SCAN, PBEsol and the LDA, with Bader's charges by critic2, 4 runs (71 to 72 atoms): 1,295 to 2,343 s each on 16 vCPUs (AMD EPYC, Intel Xeon).", "a film's one-shot HSE06 single point in VASP, after one in r²SCAN+rVV10, 4 runs (71 to 72 atoms): 1,345 to 1,897 s each on 32 vCPUs (AMD EPYC, Intel Xeon).", "a crystal's single points in VASP, in r²SCAN+rVV10, r²SCAN, PBEsol and the LDA, with Bader's charges by critic2 (12 atoms): 330 s on 8 vCPUs (AMD EPYC).", "a crystal's one-shot HSE06 single point in VASP, after one in r²SCAN+rVV10, 2 runs (12 atoms): 135 to 345 s each on 8 vCPUs (AMD EPYC).", "a crystal's r²SCAN+rVV10 relaxation in VASP, with steps from PET-MAD (40 atoms): 1,171 s on 32 vCPUs (AMD EPYC).", "a crystal's single points in VASP, in r²SCAN+rVV10, r²SCAN, PBEsol and the LDA, with Bader's charges by critic2 (40 atoms): 1,337 s on 32 vCPUs (AMD EPYC).", "a crystal's one-shot HSE06 single point in VASP, after one in r²SCAN+rVV10 (40 atoms): 751 s on 16 vCPUs (AMD EPYC).", "a crystal's single points in VASP, in r²SCAN+rVV10, r²SCAN, PBEsol and the LDA, with Bader's charges by critic2 (12 atoms): 176 s on 16 vCPUs (AMD EPYC)."]}